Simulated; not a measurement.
{"film": "amorphous In–Ga–Zn oxide (In:Ga:Zn = 1:3:2)", "defect": "one added H", "method": "Plane-wave PAW DFT in VASP 6.6.1, with the potentials In_d, Ga_d_GW, Zn, O and H, at 450 eV, in a periodic amorphous cell of about 72 metal atoms, made self-consistent at the one k-point (¼, ¼, ¼). Each run begins with a rough one in PBEsol, which in a charged cell gives a BRMIX warning, as it starts from neutral atoms. Every run is a single point at a structure that r²SCAN relaxed in our DFT code, in a cell that a learned potential had quenched. A defect's structure is a minimum from a search about one site. It needn't be the lowest there, nor its charge the stable one. The cell has one defect for about 100 O, and a uniform background cancels any charge. Its O are matched to the perfect film's by the least movement, which also names any vacant site, and a distance from the defect is from the nearest of that site and its H. r²SCAN and LAK are meta-GGAs, and HSE06 is a screened hybrid. A shift is a core electron's binding energy, as XPS sees it, less its element's mean in the perfect cell. An initial-state shift has no hole, and is that of the depth of r²SCAN's 1s level, for the metals too. A shift with the hole comes from the cost in total energy of taking an electron from one atom's O 1s, In 3d, Ga 2p or Zn 2p shell and out of the cell, while the valence electrons relax, without spin, and the atoms and the other core electrons are held. That cost less the 1s level's depth is set against its mean over eight O, or two atoms of that metal, drawn at random from the perfect cell, and the difference is added to the initial-state shift. A defect's cell is aligned with the perfect one on the levels of the half of the atoms that lie furthest from the defect. The atoms described are any hydroxyl's O, the nearest metal to any H on metal and, where electrons are trapped, the nearby metal or pair of metals whose spheres gain most s electrons in r²SCAN. Beside an H, those must also match the metals that hold the electrons in our DFT code. If that leaves no O or no metal, the most changed one is added, which is that within 4 Å whose 1s level the defect moves most, up or down. In, Ga and Zn count as bonded to O within 2.65, 2.35 and 2.5 Å, and to H within 2.45, 2.2 and 2.25, and H to O within 1.3.", "film's_making": "The film is modelled by 8 cubic, periodic and stoichiometric cells of 168 atoms, with no surface and no hydrogen of their own. A learned potential cooled each from a melt, at 10 K/ps from 1,900 to 700 K, at no pressure. r²SCAN relaxed the cells to zero pressure, though a cube keeps a shear stress of about 1 GPa, and aged them: it put a vacancy (neutral, and +2) or a proton at each O, or a hydride beside each metal atom, relaxed, undid that and relaxed again, and kept any form that was over 0.04 eV lower with no O–O or metal–metal bond. A wider search can still find lower ones. A sputtered or ALD film isn't made so, and its structure may differ.", "known_errors": "An initial-state shift can have the wrong sign beside a defect: in our first 450 or so defects, r²SCAN's hole added 0.4 to 1.0 eV at a hydroxyl, and took 0.3 to 1.0 eV from a metal with trapped electrons, 0.2 ± 0.1 from a hydride's metal and 0.1 ± 0.2 from an O beside a vacancy. Beside a charged defect that was alone, with no free carriers, the shifts would be roughly 0.2 eV higher for each positive charge and lower for each negative one, which can be 100% of them, and that isn't added. The few drawn atoms leave the zero of the shifts with a hole unsure by about 0.04 eV, or 8% of a shift of 0.5 eV. In five defects' cells, a cutoff of 600 eV or four k-points moved r²SCAN's shifts by at most 0.01 eV, or 2% of their mean size. Between gases, such shifts were within about 5% of those of PySCF with all electrons, though each metal had only two or three gases. No larger cell was tried, and no second code has repeated a film.", "lab_check": "Against hydroxyls' measured O 1s shifts in eight crystalline hydroxides and oxyhydroxides, r²SCAN's were 14% (0.16 eV) off on average, mostly too small, which passes our bar of 25%. LAK's and HSE06's were 12% off. In amorphous InGaZnO₄, ZnGa₂O₄ and ZnAl₂O₄, seven separations of O 1s from a metal's line, less the same in that metal's own oxide, were 92% (0.23 eV) off in r²SCAN, which misses that bar, though the sources themselves scatter by 0.1 to 0.3 eV. The shifts of metal–metal bonds in GaSe and InSe had the right sign and were 33% too small, but are too few for a test. No shift at a vacancy or a hydride was checked.", "series": "XPS shifts: added H atoms in amorphous In–Ga–Zn oxide (In:Ga:Zn = 1:3:2)", "cell": {"name": "cell 8, site 146", "atoms_with_no_defect": "In12 Ga36 Zn24 O96", "side_Å": 12.84, "film's_density_g/cm³": 5.48}, "charge": "−1", "hydrogen_is": "a hydroxyl", "atoms_within_4_Å_of_the_defect_or_described_below,_by_their_numbers_in_this_cell,_xyz_in_Å": "H 168: 0.00 0.00 0.00; O 130: 0.42 -0.72 0.51; O 114: -0.07 1.39 -1.20; Zn 52: -0.51 -0.58 2.21; O 125: -1.21 1.39 1.46; Zn 68: 1.63 1.72 -0.50; Ga 15: -0.54 0.10 -2.51; In 9: 1.34 -2.10 -0.81; O 146: -0.72 -1.80 -2.07; O 110: -2.38 0.38 -1.63; In 0: -1.95 2.20 -0.53; O 131: -2.29 -2.54 0.42; O 81: 1.23 -0.01 -3.30; O 119: 3.40 1.04 -0.53; In 11: -2.83 -1.73 -1.42; Zn 56: -0.34 3.07 1.87; O 115: 1.44 3.28 0.83; O 79: 0.66 0.04 3.68; O 160: -0.14 -2.83 2.48; O 113: 2.42 -2.73 1.00; O 153: -2.45 -0.75 2.92", "about_this_form": ["A wider search in r²SCAN has since found a lower form at this site and charge.", "Its H is bonded as at charge +1, and metals nearby trap the two further electrons. Except in Ga-rich films with no In, such forms nearly always lie over their site's form at +1 in HSE06, even with the Fermi level at the conduction edge."], "atoms": [{"line": "O 1s of atom 130", "is": "a hydroxyl's O", "neighbours_(and_how_many_O_each_metal_has)": "Zn at 1.94 Å (5 O), In at 2.13 Å (4 O); H at 0.977 Å", "from_the_defect_Å": 0.98, "in_the_perfect_film": "Zn at 1.89 Å (4 O), Zn at 1.98 Å (4 O), In at 2.04 Å (5 O)", "moved_from_there_Å": 0.34, "initial-state_shift_in_r²SCAN_eV": -0.16, "of_which_the_change_from_the_perfect_film_eV": 0.83, "shift_with_the_hole_eV": {"r²SCAN": 0.24, "LAK": 0.36, "HSE06": 0.22}}, {"line": "In 3d of atom 9", "is": "a metal with a share of the trapped electrons", "neighbours": "O at 2.13, 2.16, 2.20 and 2.43 Å; nearest metal Zn at 2.80 Å", "from_the_defect_Å": 2.62, "in_the_perfect_film": "O at 2.04, 2.12, 2.12, 2.14 and 2.24 Å; nearest metal Ga at 3.19 Å", "moved_from_there_Å": 0.57, "s_electrons_gained_in_r²SCAN": 0.14, "initial-state_shift_in_r²SCAN_eV": 0.13, "of_which_the_change_from_the_perfect_film_eV": 0.39, "shift_with_the_hole_eV": {"r²SCAN": -0.37, "LAK": -0.38, "HSE06": -0.42}}], "other_atoms_within_4_Å": {"columns": "the atom (and its neighbours), its distance from the defect in Å, its initial-state shift in r²SCAN, and the change in that from the perfect film, in eV", "rows": ["O 114 (InGaZn) 1.84 -0.46 0.09", "Zn 52 (5 O, was 4 O) 2.34 -0.23 0.15", "O 125 (In2Zn2) 2.36 -0.61 -0.09", "Zn 68 (4 O) 2.42 0.28 0.68", "Ga 15 (5 O, was 4 O) 2.57 -0.37 -0.56", "O 146 (In2GaZn) 2.84 -0.01 -0.23", "O 110 (In2GaZn) 2.91 -0.48 -0.25", "In 0 (6 O) 2.98 -0.10 0.03", "O 131 (InGaZn) 3.44 -0.30 0.04", "O 81 (InGaZn, was InZn2) 3.52 -0.87 -0.63", "O 119 (GaZn2) 3.59 0.15 0.41", "In 11 (6 O) 3.61 -0.31 0.00", "Zn 56 (5 O) 3.61 -0.17 0.05", "O 115 (GaZn3) 3.68 0.16 0.27", "O 79 (Ga2Zn) 3.74 -0.02 0.00", "O 160 (Ga2Zn2, was Ga2Zn) 3.77 0.09 0.14", "O 113 (InGa2) 3.78 -0.20 -0.03", "O 153 (InGaZn2) 3.88 0.42 0.09"]}, "initial-state_shifts_in_r²SCAN_of_the_cell's_95_O_other_than_a_hydroxyl's": {"mean_change_from_the_perfect_film_of_the_12_within_4_Å_eV": -0.02, "greatest_eV": {"here": 1.09, "at_the_same_sites_in_the_perfect_film": 1.01}, "number_over_+0.8_eV": {"here": 4, "at_the_same_sites_in_the_perfect_film": 2}}, "rough_addition_to_the_shifts_beside_the_defect_if_it_were_alone,_with_no_background_or_free_carriers,_as_a_point_charge_in_the_film's_calculated_static_permittivity_eV": -0.23, "mean_seconds_for_one_hole_on_16_vCPUs,_with_the_last_two_starting_from_r²SCAN's_orbitals": {"the start in PBEsol": 277, "r²SCAN": 484, "LAK": 540, "HSE06": 3036}, "run_times": ["r²SCAN ground state, with core levels and field gradients, in VASP, 2 runs (168 to 169 atoms): 583 to 898 s each on 16 vCPUs (AMD EPYC, Intel Xeon).", "single points with a core hole in r²SCAN, then LAK, then HSE06, in VASP, 2 runs (169 atoms): 3,972 to 4,705 s each on 16 vCPUs (AMD EPYC).", "LAK ground state, with core levels and field gradients, in VASP (169 atoms): 536 s on 16 vCPUs (AMD EPYC).", "HSE06 ground state, with core levels and field gradients, in VASP (169 atoms): 3,360 s on 16 vCPUs (Intel Xeon)."]}